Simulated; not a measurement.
{"formula": "Rb3HoAc2Te6", "space_group": "C2/m", "property": "relaxed structure and formation energy", "method": {"name": "r²SCAN+rVV10", "program": "our DFT code", "known_error": "On compounds with a large volume per atom in our tests, it missed measured formation enthalpies by 0.06 eV per atom and volumes by 1.7% on average."}, "notes": ["A learned potential took the relaxation's first steps, and DFT finished it. No distortion of lower symmetry was looked for, except any that an order of spins or orbitals brings, so the crystal may be unstable against one.", "The hull is built from a list of measured and predicted phases of these elements, in the same method. Most of those were relaxed by a learned potential and then loosely by DFT, which in a few left the potential's cell as it was.", "A label such as Rb1 counts that element's sites, in the structure's order.", "The formation energy is relative to bcc Rb, hcp Ho (taken without spin, though weak 5d moments would lower that metal by about 20 meV per atom in r²SCAN with 4f frozen), fcc Ac and trigonal Te.", "Our list of phases has no other structure of this formula, so none was compared.", "Ho is calculated as trivalent, with its 4f electrons held in the core, so their moment and levels are left out. Its PAW file is pslibrary's, regenerated with an added f projector that was set by agreement with VASP.", "Holding 4f in the core leaves false steps in formation energy from one lanthanide to the next. The energy above the hull mostly cancels these steps. A frozen 4f shell overstates the lanthanides' contraction. In our r²SCAN tests against measured cells, insulators' volumes were typically 2% too large with Pr or Nd and 1 to 2% too small with Dy to Tm, against 0.5% too large with Y, La or Lu.", "Actinium has no stable isotope, so this crystal is radioactive.", "The gap in r²SCAN+rVV10 is usually too narrow, but the 4f levels that are left out, above all Pr's and Tb's, can really lie inside a wide gap, and make the real one narrower still."], "values": {"formation_energy_eV_per_atom": -1.709, "energy_above_hull_meV_per_atom": 13, "band_gap_eV": 2.01, "gap_is_direct": false, "least_direct_gap_eV": 2.34, "density_g_per_cm3": 5.57, "volume_Å3_per_atom": 40.74, "magnetic_order_without_4f_moments": "none", "dimensions_of_bonding": 3, "is_polar": false, "nearest_neighbours_Å": {"Ho–Te": 3.12, "Ac–Te": 3.32, "Rb–Te": 3.61}, "neighbours": {"Rb1": "6 Te (4 at 3.61 and 2 at 3.78 Å) [RbTe₆ octahedron, angles 76 to 104°]", "Rb2": "6 Te (2 at 3.61, 2 at 3.64 and 2 at 3.73 Å) [RbTe₆ octahedron, angles 75 to 101°]", "Ho": "6 Te at 3.12 Å [HoTe₆ octahedron]", "Ac": "6 Te (2 at 3.32 and 4 at 3.33 Å) [AcTe₆ octahedron, angles 82 to 94°]", "Te1": "1 Ho at 3.12 Å, 2 Ac at 3.33 Å and 3 Rb (2 at 3.64 and 1 at 3.78 Å)", "Te2": "1 Ho at 3.12 Å, 2 Ac at 3.32 and 3.33 Å and 3 Rb (2 at 3.61 and 1 at 3.73 Å)"}, "lowest_mixture_of_other_formulas": [{"formula": "RbAcTe2", "space_group": "R-3m", "share_of_atoms": 0.667, "formation_energy_eV_per_atom": -1.763, "structure_is_by_analogy": true}, {"formula": "RbHoTe2", "space_group": "R-3m", "share_of_atoms": 0.333, "formation_energy_eV_per_atom": -1.641, "structure_is_by_analogy": true}], "energy_above_that_mixture_meV_per_atom": 13}, "structure": {"cell": {"a": 8.178, "b": 14.166, "c": 8.873, "beta": 107.96}, "sites": [["Rb", "2a", 0, 0, 0], ["Rb", "4g", 0, 0.3281, 0], ["Ho", "2d", 0, 0.5, 0.5], ["Ac", "4h", 0, 0.166, 0.5], ["Te", "4i", 0.2578, 0, 0.712], ["Te", "8j", 0.2268, 0.3431, 0.7101]], "relaxed_in": "r²SCAN+rVV10", "before_relaxation": {"source": "a calculated one from the Alexandria database", "space_group": "C2/m", "cell": {"a": 8.243, "b": 14.28, "c": 9.018, "beta": 107.82}, "sites": [["Rb", "2a", 0, 0, 0], ["Rb", "4g", 0, 0.3295, 0], ["Ho", "2d", 0, 0.5, 0.5], ["Ac", "4h", 0, 0.1662, 0.5], ["Te", "4i", 0.2555, 0, 0.7079], ["Te", "8j", 0.2263, 0.3426, 0.707]]}}, "notes_on_the_results": {"notes": ["Through its 6 Te, Ho shares edges with 6 Ac. Through its 6 Te, Ac shares edges with 3 Ho and 3 Ac. That count leaves out Rb.", "No moments survive from a start with parallel spins.", "The band gap is indirect, from Γ to the zone-boundary point k = (0, 1, 0). The least direct gap lies at the zone-boundary point k = (0.5, 0.5, −0.5). The calculation leaves out spin–orbit coupling, which may narrow its gap. In our tests on 257 tellurides, it took 0.2 eV off the gap in the median, and up to 0.6. Here k is in the reciprocal axes of the conventional cell.", "A further run with spin–orbit coupling gave no result, since in it the electrons did not reach self-consistency."]}, "run_times": {"relaxation_and_ground_state": ["The learned potential PET-OMat, first guess at the structure, which DFT may not use (12 atoms): 8 s on 4 vCPUs (AMD EPYC).", "Our DFT code, r²SCAN+rVV10 single point (12 atoms, 3×3×3 k-mesh, spin-polarised): 50 s on 4 vCPUs (AMD EPYC).", "Our DFT code, r²SCAN+rVV10 relaxation, 2 runs (12 atoms): 60 s (100 k-points, 2 steps) and 1.7 min (3×3×3 k-mesh, 8 steps) on 16 vCPUs (Intel Xeon).", "Our DFT code, r²SCAN+rVV10 single point with band energies, 3 runs (12 atoms, 3×3×3 k-mesh): from 13 s (bands at 45 k-points) to 31 s (bands at 65 k-points) on 16 vCPUs, summing to 59 s."]}}